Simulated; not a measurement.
{"property": "core-level binding energies and their shifts (XPS)", "molecule": "SiH3Cl", "molecule_name": "chlorosilane", "structure_from": "One conformer of a single free molecule, which r²SCAN+rVV10 in our DFT code relaxed from the learned potential OrbMol's. Some such vapours are largely dimers, and some of these compounds may never have been made.", "series": ["Core levels of the chlorosilanes, as free molecules, changing the number of Cl"], "definition": "A binding energy is the energy that takes one electron out of that atom's core shell, with the other electrons relaxed and the nuclei held, as in the main line of an X-ray photoelectron spectrum (XPS). It counts from the vacuum level. A shift is this line less the other, so that a positive one is a higher binding energy. Its initial-state part is the change in the depth of the shell's Kohn–Sham level without a hole, and its final-state part is the rest, which is negative where the hole is better screened. Satellites, multiplets and vibrations are left out.", "method": "Plane-wave PAW DFT in VASP 6.6.1, in r²SCAN, HSE06, RPBE and PBEsol, all on that one structure, with a cutoff of 450 eV, real-space projectors, Gaussian smearing of 0.05 eV and a cube 13 Å wide, with the Coulomb kernel cut off. The PAW files are Si_GW, H and Cl_GW. Each energy is the difference of two self-consistent total energies, with and without the hole (ΔSCF). The hole is spherical and has no spin, and the rest of the core is frozen. The runs have no spin. The electron leaves the molecule. With a hole the bands' fillings are held, with few or no empty bands, so VASP's warnings of too few bands and of their order are expected. The energy is minimised until a step gains under 3 meV, or for at most 40 steps (twice, if those still gain over 30), in PBEsol from the ground state's orbitals, and then in each other functional from the last one's. That aims at the state which grows out of the ground state, though where the hole pulls an empty level down, electrons can drift into it. Charges are Bader's, from critic2, and count the hole's own. They're only a rough guide to a shift, since a hole makes its atom's basin swell, and the border between two atoms of one element moves easily.", "scale": "The calculation gives only differences, so each functional is made to match one measured line of each element, which no shift depends on: Si 2p3/2 at 107.1 eV in SiH4 gas (our estimate from the 107.3 eV that Ozaki et al., 2016 give for Si 2p, which we take for the doublet's centre); Cl 2p3/2 at 207.39 eV in HCl gas (as given by Beach, 1985).", "known_errors": "Our lab check was on free molecules. r²SCAN missed 90 measured shifts between two gases or two atoms of one by 0.14 eV on average, or 7% of their mean size (HSE06 by 0.16 eV, RPBE by 0.21 eV and PBEsol by 0.17 eV), and by 0.8 at most, and had the right sign in 86 of the 86 of 0.2 eV or more. That met our own marks. On the molecules by which we chose the PAW files, r²SCAN's shifts differed on average from those of all-electron PySCF, whose whole core relaxes, by 0.18 eV for Si (7%; 6 molecules; 0.11 eV in the final-state part alone) and 0.09 eV for Cl (3%; 7 molecules; 0.03 eV in the final-state part alone). A line also depends on its structure: bonds 0.02 Å shorter moved one molecule's Hf 4f by 0.22 eV.", "second_code": "PySCF repeated the shifts on the same structures, also with a spherical hole that has no spin, but always in the line's own shell, and with the whole core relaxed. Its r²SCAN has all electrons, scalar relativity (X2C), and Dyall's triple-zeta basis, with its core functions on the hole's atom. That missed 84 of our check's measured shifts by 0.14 eV on average, or 7%, where VASP's r²SCAN missed them by 0.13. Its CCSD(T) correlates the valence of a Hartree–Fock state, in which our own script holds the hole as a fixed potential. It has no relativity, and def2-TZVP, which is uncontracted on the hole's atom. That missed 59 of our check's measured shifts by 0.07 eV on average, or 3%, where VASP's r²SCAN missed them by 0.10.", "lines": [{"line": "Si 2p3/2", "atom": "Si1", "which_is": "Si bonded to 3 H and Cl", "atoms_like_it_with_itself": 1, "bond_lengths_ang": {"H": [1.48, 1.48, 1.48], "Cl": [2.05]}, "binding_energy_eV": {"r²SCAN": 108.05, "HSE06": 108.06, "RPBE": 107.97, "PBEsol": 107.99}, "shifts": [{"from": "free SiH4's Si bonded to 4 H", "eV": {"r²SCAN": 0.95, "HSE06": 0.96, "RPBE": 0.87, "PBEsol": 0.89}, "initial-state_part_in_r²SCAN_eV": 1.11, "final-state_part_in_r²SCAN_eV": -0.16}], "that_shift_in_PySCF": {"eV": {"r²SCAN": 0.89, "CCSD(T)": 0.91}}, "in_r²SCAN": {"bader_charge_without_and_with_the_hole_e": [2.67, 1.93]}}, {"line": "Cl 2p3/2", "atom": "Cl2", "which_is": "Cl bonded to Si", "atoms_like_it_with_itself": 1, "bond_lengths_ang": {"Si": [2.05]}, "binding_energy_eV": {"r²SCAN": 206.26, "HSE06": 206.23, "RPBE": 206.22, "PBEsol": 206.28}, "shifts": [{"from": "free HCl's Cl bonded to H", "eV": {"r²SCAN": -1.13, "HSE06": -1.16, "RPBE": -1.17, "PBEsol": -1.11}, "initial-state_part_in_r²SCAN_eV": -0.29, "final-state_part_in_r²SCAN_eV": -0.84}], "that_shift_in_PySCF": {"eV": {"r²SCAN": -1.13, "CCSD(T)": -1.11}}, "in_r²SCAN": {"bader_charge_without_and_with_the_hole_e": [-0.77, 0.05]}}], "agreement_of_the_functionals": {"shifts_whose_sign_they_agree_on": 2, "shifts_whose_sign_they_disagree_on": 0, "their_mean_span": "0.08 eV, or 8% of the shifts' mean size"}, "structure": {"about": "In Å. The atoms with lines are numbered.", "atoms": ["Si1 0.00 0.00 0.00", "Cl2 -0.61 -1.72 -0.94", "H -0.02 1.11 -0.98", "H -0.93 0.28 1.11", "H 1.37 -0.20 0.51"]}, "run_times": ["a molecule's ground state and core hole in PySCF, in r²SCAN, 2 runs (5 atoms): 27 to 34 s each on 16 vCPUs (AMD EPYC, Intel Xeon).", "a molecule's ground state and core hole in PySCF, in CCSD(T), 2 runs (5 atoms): 15 to 36 s each on 16 vCPUs (AMD EPYC, Intel Xeon)."]}